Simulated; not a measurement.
{"formula": "K2Ti6O13", "space_group": "C2/m", "property": "relaxed structure and ground state", "method": {"name": "r²SCAN+D3", "program": "dft", "in_general": "The crystal is relaxed with density functional theory in a plane-wave PAW code, using r²SCAN+D3, with spin. That is r²SCAN, a meta-GGA functional, with the D3(BJ) correction for dispersion forces. DFT starts from a learned potential's guess (PET-MAD or PET-OMat) where that lies near the starting structure, and from the starting structure too where the guess goes far. A few collinear magnetic orders are tried wherever a moment survives, and the relaxation keeps the starting symmetry unless such an order lowers it. All this is at 0 K, for perfectly ordered crystals, without zero-point energy, spin–orbit coupling or a Hubbard U. D3 adds an attraction between pairs of atoms, whose strength goes by their elements and their numbers of neighbours. It is used with Becke–Johnson damping and without its three-body term. D4 has one, but its pair terms differ too, since they depend on charges and have other fitted numbers. In the binding between layers, chains or molecules, that difference outweighed the triples in about half of 38 crystals that we compared. For some elements the pairs' strength can change abruptly with the number of neighbours, which put steps of up to 75 meV per atom in the energies of their measured crystals as we scaled the cells. Such steps turned up with Cr, Mn, Fe, Co, Ni, Ge, Mo, Tc, Ru, Pd, In, Sn, W, Re, Tl and Pb, though seldom with some of them."}, "values": {"volume_Å3_per_atom": 12.55, "density_g_per_cm3": 3.61, "formation_energy_eV_per_atom": -3.215, "band_gap_eV": 3.32, "least_direct_gap_eV": 3.39, "magnetic_order": "none"}, "structure": {"cell": {"a": 15.526, "b": 3.779, "c": 9.112, "beta": 99.64}, "sites": [["K", "4i", 0.4543, 0, 0.2439], ["Ti", "4i", 0.1146, 0, 0.0968], ["Ti", "4i", 0.1703, 0, 0.4377], ["Ti", "4i", 0.2318, 0, 0.7754], ["O", "2a", 0, 0, 0], ["O", "4i", 0.0769, 0, 0.2914], ["O", "4i", 0.1336, 0, 0.6164], ["O", "4i", 0.167, 0, 0.9162], ["O", "4i", 0.2393, 0, 0.2413], ["O", "4i", 0.2967, 0, 0.5716], ["O", "4i", 0.3583, 0, 0.8864]], "relaxed_in": "r²SCAN+D3", "starting_structure": "a measured one from the Crystallography Open Database", "before_relaxation": {"space_group": "C2/m", "cell": {"a": 15.582, "b": 3.82, "c": 9.112, "beta": 99.76}, "sites": [["K", "4i", 0.454, 0, 0.2474], ["Ti", "4i", 0.1142, 0, 0.098], ["Ti", "4i", 0.1716, 0, 0.4386], ["Ti", "4i", 0.2325, 0, 0.7762], ["O", "2a", 0, 0, 0], ["O", "4i", 0.0764, 0, 0.291], ["O", "4i", 0.133, 0, 0.616], ["O", "4i", 0.1677, 0, 0.917], ["O", "4i", 0.237, 0, 0.237], ["O", "4i", 0.2964, 0, 0.572], ["O", "4i", 0.3591, 0, 0.891]]}}, "measured": ["Measured at an unlisted temperature: a = 15.582 Å, b = 3.820 Å, c = 9.112 Å and β = 99.76° (Cid-Dresdner and Buerger, Zeitschrift für Kristallographie 117, 411, 1962; COD 9008090). The relaxed volume is 1.4% smaller. In the measured cell, the relaxed fractional coordinates put every atom within 0.05 Å of its measured place."], "notes_on_the_results": {"notes": ["Relaxed K₂Ti₆O₁₃: space group C2/m, 21 atoms in the primitive cell, 12.55 Å³ per atom, 3.61 g/cm³", "Neighbours: K has 8 O at 2.67 to 3.09 Å [3 more O at 3.32 to 3.35 Å]. Ti1, Ti2 and Ti3 have 6 O at 1.76 to 2.26 Å [TiO₆ octahedron, uneven bonds, angles 78 to 109°]. O1 has 2 Ti at 1.85 Å (180° apart) and 4 K at 3.09 Å. O2 and O3 have 2 Ti at 1.80 to 1.96 Å (110° apart) and 2 K at 2.67 to 2.76 Å. O4 has 2 Ti at 1.76 and 1.95 Å (170° apart) and 2 K at 2.89 Å. O5 and O6 have 4 Ti at 1.95 to 2.26 Å. O7 has 3 Ti (2 at 1.94 and 1 at 2.05 Å). The shortest Ti–Ti distance is 3.07 Å, K–Ti 3.43 Å and K–K 3.78 Å.", "Formation energy: −3.215 eV per atom, from bcc K (space group Im-3m), ω-Ti (space group P6/mmm; r²SCAN+D3 puts this form 22 meV per atom lower than hcp Ti) and O₂ molecules.", "Magnetism: no moments survive from a start with parallel spins.", "Band gap (r²SCAN+D3): 3.32 eV, indirect, from the zone-boundary point k = (0.5, 0.5, −0.5) to Γ. The least direct gap is 3.39 eV, at the zone-boundary point k = (0.5, 0.5, 0). Here k is in the reciprocal axes of the conventional cell."]}, "run_times": {"this_calculation": ["r²SCAN+D3 single point (21 atoms, 36 k-points, spin-polarised): 30 s on 4 vCPUs (Intel Xeon).", "r²SCAN+D3 single point (21 atoms, 150 k-points): 8 s on 16 vCPUs (AMD EPYC).", "r²SCAN+D3 relaxation (21 atoms, 36 k-points, 6 steps): 9 s on 16 vCPUs (AMD EPYC).", "r²SCAN+D3 single point with band energies, 2 runs (21 atoms, 36 k-points): 10 s (bands at 89 k-points) and 11 s (bands at 54 k-points) on 16 vCPUs.", "s-dftd3, D3 dispersion energies at several volumes (21 atoms): 1 s on 4 vCPUs (AMD EPYC).", "Together these used 12 vCPU-minutes."]}}